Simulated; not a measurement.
{"formula": "AgAlTe2", "space_group": "I-42d", "property": "an insulator's quasiparticle gap, as photoemission measures it", "method": {"name": "a repeat of G₀W₀, starting from the crystal as relaxed in r²SCAN+rVV10", "program": "VASP 6.6.1", "settings": {"start": "r²SCAN"}, "as_run": ["G₀W₀ was repeated only on a coarser k-mesh and with the smaller bases, with no estimate of the repeat's own error. The corrections for finer meshes and for the largest basis are our DFT code's in both results, and are unchecked."], "by_quantity": ["band gap, least direct gap: G₀W₀ from r²SCAN"], "the_first_calculation_in_general": "One step of many-body perturbation theory corrects a starting functional's band edges for screened exchange and correlation. Excitons, phonons and spin–orbit coupling, which usually lower absorption edges, are left out. Started from r²SCAN it averaged 0.1 eV above 24 simple solids' measured gaps, and started from HSE06 0.3, scattering by 0.2. From r²SCAN, shallow filled d levels left gaps too narrow, by 1.4 eV in CuCl and 0.5 in ZnO, probably partly because our basis is incomplete. Our DFT code calculates the quasiparticle levels. Our own scripts extrapolate them in plane waves and k-points, interpolate the corrections onto the crystal's denser bands, and for heavy atoms may estimate spin–orbit coupling from its effect in r²SCAN."}, "notes": ["VASP repeated G₀W₀ from r²SCAN on the ground state's structure, with its own PAW files, on 4 k-points. VASP also repeated the runs that extrapolate the basis, up to a cutoff of 165 eV in the screening, on a coarse mesh. The corrections for finer meshes and higher cutoffs are our DFT code's."], "caution": "Some of these results are doubtful; see the notes after them.", "values": {"band_gap_by_G₀W₀_from_r²SCAN_in_eV": 2.34, "least_direct_gap_by_G₀W₀_from_r²SCAN_in_eV": 2.34, "excess_of_the_least_direct_gap_over_the_band_gap_by_G₀W₀_from_r²SCAN_in_eV": 0}, "structure": {"cell": {"a": 6.344, "c": 12.019}, "sites": [["Ag", "4a", 0, 0, 0], ["Al", "4b", 0, 0, 0.5], ["Te", "8d", 0.2706, 0.25, 0.125]], "relaxed_in": "r²SCAN+rVV10", "starting_structure": "a measured one from the Crystallography Open Database"}, "notes_on_the_results": {"notes": ["Band gap by G₀W₀: 2.34 eV with VASP's runs in place of those of our DFT code, against 2.31 from our DFT code alone.", "G₀W₀ was repeated only on a coarser k-mesh and with the smaller bases, with no estimate of the repeat's own error. The corrections for finer meshes and for the largest basis are our DFT code's in both results, and are unchecked."]}, "run_times": {"this_calculation": ["VASP, G₀W₀@r²SCAN quasiparticle energies with their ground state, 3 runs (8 atoms, 4 k-points): from 6.5 min (656 bands, 105 eV screening cutoff) to 11 min (1,232 bands, 165 eV screening cutoff) on 16 vCPUs, summing to 25 min."]}}